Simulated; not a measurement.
{"formula": "NaFe2(HPO4)(PO4)", "space_group": "P-1", "property": "lattice thermal conductivity", "of": {"temperature_K": 600}, "method": {"name": "the phonons' Boltzmann equation with three-phonon, four-phonon and isotope scattering but none by spins, and wave-like tunnelling between branches, on forces from r²SCAN+U", "program": "The DFT code, phono3py 4.13 and FourPhonon 1.3, with our own scripts for the force constants", "known_error": "In our tests near 300 K, some in PBEsol, crystals that were too anharmonic for this method or had imaginary modes came out at 0.3 to 4 times the measured value."}, "notes": ["The crystal is taken as perfectly ordered, and any mixing of its elements on one kind of site, as in a solid solution, would usually lower the conductivity, and greatly if their masses differ widely.", "The forces are those of the ferrimagnetic state that was calculated, at 0 K. Heat that the spins carry is left out, and so is their scattering of phonons. That scattering would lower the lattice's part, above all where the spins are disordered. In our test at 300 K, MnF₂, MnO and MnTe, and NiO and Fe₂O₃ with a U, came out at 0.7 to 1.4 times their measured conductivities, but Cr₂O₃ at 3.4 times.", "An element's sites are numbered in the order in which the structure lists them.", "Wavevectors q are in the reciprocal axes of the conventional cell.", "The remaining notes are on the crystal's structure and ground state.", "In our tests on oxides, the gap in r²SCAN with a U missed measured ones by 0.5 eV on average, and was about as often too wide as too narrow.", "r²SCAN+U can choose the wrong magnetic order, or give one to a crystal that really has none."], "caution": "Some of these results are doubtful; see the notes after them.", "structure": {"cell": {"a": 5.192, "b": 8.501, "c": 8.866, "alpha": 94.53, "beta": 100.69, "gamma": 105.28}, "sites": [["Na", "2i", 0.0745, 0.313, 0.3133], ["Fe", "2i", 0.1839, 0.8804, 0.0931], ["Fe", "2i", 0.2779, 0.396, 0.7271], ["H", "2i", 0.4256, 0.9383, 0.624], ["P", "2i", 0.3517, 0.7473, 0.4263], ["P", "2i", 0.3781, 0.2571, 0.063], ["O", "2i", 0.1001, 0.6005, 0.365], ["O", "2i", 0.2069, 0.2587, 0.899], ["O", "2i", 0.1895, 0.1185, 0.1289], ["O", "2i", 0.3034, 0.8238, 0.584], ["O", "2i", 0.348, 0.7736, 0.9469], ["O", "2i", 0.38, 0.8792, 0.3171], ["O", "2i", 0.3893, 0.3085, 0.5396], ["O", "2i", 0.4167, 0.4178, 0.166]], "relaxed_in": "r²SCAN+U (U = 2.5 eV on Fe)", "starting_structure": "a calculated one from the Materials Project"}, "values": {"conductivity_W_per_m_K": null}, "ground_state": {"method": "r²SCAN+U", "program": "dft", "energy_above_hull_meV_per_atom": 22, "magnetic_order": "ferrimagnetic"}, "notes_on_the_results": {"notes": ["The conductivity isn't settled, since at 600 K the calculated widths of its phonons are on average 13.7% of their frequencies, and we trust this perturbation theory only up to 8%. Without four-phonon scattering, whose calculated rates are unsure once they are so high, the mean width would be 6.9%. The fitted force constants give no imaginary phonon.", "The solution itself came to 0.98 W/(m K), as a mean over directions. That and the figures below may be far off, and count as no values. In our tests, crystals that were too anharmonic mostly came out at 0.4 to 0.9 times their measured conductivities, but CuI at 4 times. The force constants were fitted to the forces in 142 randomly displaced supercells, with Born charges found by perturbation theory with PBEsol+U, on the crystal as relaxed in that, with a U of 3.5 eV on Fe.", "By direction, the solution came to 1.02 W/(m K) along a, 0.98 along b and 0.85 along c, and its principal values are 0.81, 0.94 and 1.19. The lowest lies 31° from c.", "The heat capacity is 2.67 MJ/(m³ K). In displacements as large as classical thermal motion's, the cubic forces are 21% of the harmonic ones. The strongest bonds set that figure, which says little of a loosely held atom. Over all the modes, most of which carry little heat, the phonons' widths are on average 13.7% of their frequencies, and would be 6.9% without four-phonon scattering. Four-phonon collisions make 34% of the scattering of those that carry the heat.", "Half of the heat is carried by phonons below 38 cm⁻¹, and nine tenths below 194, in a spectrum that reaches 3035 and whose widest gap runs from 1309 to 2908. Half is carried by free paths of over 4.6 nm, in modes that hold 0.47% of the heat capacity. Half is carried by phonons that are faster than 2.4 km/s, and half by those that live longer than 1.8 ps. These medians follow whichever modes still carry the heat, so more scattering can raise them.", "By frequency, in steps of 50 cm⁻¹ from zero, the shares of the heat are 65, 19, 4, 3, 2, 1, 1, 0, 0 and 0%, with 5% above 500. By branch, counted from the lowest at each wavevector, the first 6 carry 25, 30, 19, 3, 2 and 2%, and the other 78 together 19%.", "These are the 8 modes with the largest shares of the heat on this mesh of 225 wavevectors, each with its number of equivalent wavevectors, its frequency, speed and lifetime, and their joint share: branch 2 at q = (0, 0, 1/5), ×2, 20 cm⁻¹, 3.1 km/s, 7.1 ps, 3.7%; branch 3 at q = (1/9, 0, 0), ×2, 37 cm⁻¹, 4.7 km/s, 3.1 ps, 3.5%; branch 2 at q = (1/9, 0, 0), ×2, 20 cm⁻¹, 2.9 km/s, 6.9 ps, 3.0%; branch 2 at q = (0, 1/5, 0), ×2, 19 cm⁻¹, 2.6 km/s, 7.2 ps, 2.9%; branch 3 at q = (0, 1/5, 0), ×2, 38 cm⁻¹, 4.5 km/s, 2.4 ps, 2.8%; branch 1 at q = (0, 1/5, 0), ×2, 14 cm⁻¹, 2.4 km/s, 8.1 ps, 2.7%; branch 2 at q = (1/9, 0, −1/5), ×2, 27 cm⁻¹, 2.7 km/s, 6.5 ps, 2.5%; branch 1 at q = (1/9, 0, −1/5), ×2, 18 cm⁻¹, 2.5 km/s, 6.9 ps, 2.2%. The modes nearest Γ also stand for the longer waves that the mesh misses, so their shares, and those of the lowest frequencies, depend on the mesh. The four-phonon rates are sampled at random, so the lifetime and share of a mode that is scattered mostly that way can be far off.", "It would be 23% higher without four-phonon scattering, the same with one isotope of each element, and the same by relaxation times, which treat every collision as resisting the flow. Tunnelling between modes gives 66% of it, or 0.65 W/(m K), which is left out of the shares of the heat above. Our own correction for the longest sound waves, which phono3py's mesh samples poorly, gives 6% of the conductivity. In grains of 100 nm, whose walls scatter every phonon, it is 0.95 W/(m K), or 97% as much. That includes 0.65 W/(m K) of tunnelling, which was calculated again with the walls' scattering added to the modes' widths. Of the heat in those grains, tunnelling aside, half is carried below 42 cm⁻¹ and nine tenths below 211, and the lowest three branches carry 72%. With tunnelling, the conductivity within such a grain is 0.99 W/(m K) along a, 0.96 along b and 0.83 along c. Tunnelling isn't calculated again for the mean values without four-phonon scattering and with one isotope of each element, but is held at 0.65 W/(m K).", "By the fitted force constants, the lowest optical mode at Γ is 59 cm⁻¹, with 42% of its kinetic energy on Fe (29% on Fe2 and 13% on Fe1), 39% on O and 16% on P; and the lowest mode of the waves that double the cell, at q = (0, 0, 1/2), is 33 cm⁻¹, with 40% of its kinetic energy on Fe (24% on Fe1 and 16% on Fe2), 38% on O and 18% on P (12% on P2). Under 40 cm⁻¹ the fit can be off by tens of cm⁻¹, and can hide a weak instability. A mode can be low because its atoms are heavy, so these shares needn't show which atom is held most loosely.", "At 600 K its phonons are strongly damped. Heat then also shifts their frequencies, which is left out, and can change the value by a third or more. Hydrogen's zero-point motion is large, and its effect on the force constants is left out. In our test, r²SCAN gave LiH 1.5 times its measured conductivity, and NaH 3 times a pressed pellet's.", "A separate calculation of its harmonic spectrum, by frozen waves, found no imaginary mode at its own wavevectors.", "The remaining notes are on the crystal's structure and ground state.", "Its opposed Fe moments are equal, as in an antiferromagnet, and it counts as ferrimagnetic only because no symmetry relates their sites."]}, "run_times": {"this_property": ["Drawing of randomly displaced supercells: 3 s on 4 vCPUs (AMD EPYC).", "r²SCAN+U single point, 146 runs (spin-polarised): from 29 s (84 atoms, 4 k-points) to 9.9 min (140 atoms, 6 k-points) on 16 vCPUs (Intel Xeon), summing to 6.0 h.", "PBEsol+U single point, 2 runs (28 atoms, 24 k-points, spin-polarised): 28 to 35 s each on 4 vCPUs (Intel Xeon).", "PBEsol+U single point (28 atoms, 112 k-points, spin-polarised): 54 s on 16 vCPUs (Intel Xeon).", "PBEsol+U search for the lowest filling of the orbitals (28 atoms, 12 k-points, spin-polarised, light settings): 84 s on 4 vCPUs (Intel Xeon).", "PBEsol+U relaxation (28 atoms, 24 k-points, spin-polarised, 8 steps): 26 s on 16 vCPUs (Intel Xeon).", "PBEsol+U single point with band energies, 2 runs (28 atoms, 112 k-points, spin-polarised): 57 s (bands at 113 k-points) and 61 s (bands at 44 k-points) on 16 vCPUs (Intel Xeon).", "PBEsol+U DFPT permittivity and Born charges with their ground state (28 atoms, 24 k-points, spin-polarised): 15 min on 16 vCPUs (Intel Xeon).", "phono3py and FourPhonon, phonon Boltzmann transport with three-phonon scattering and randomly sampled four-phonon processes, after a fit of force constants to given forces (28 atoms, 225 three-phonon q-points): 26 min on 32 vCPUs (AMD EPYC).", "Together these used 115 vCPU-hours."]}}